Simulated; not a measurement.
{"material": "amorphous Y₀.₉La₀.₁O₁.₂₉N₀.₁₄ on SiGe", "family": "amorphous insulators on silicon, germanium and other cubic channels", "design": {"channel": "SiGe", "host": "Y", "guest": "La", "share": 0.1, "nitrogen": 0.1}, "what": "one periodic stack of amorphous Y₀.₉La₀.₁O₁.₂₉N₀.₁₄ and SiGe(001), with two interfaces", "formula": "La5Y43Ge44N8O76Si44", "method": "A stack is periodic, with two abrupt interfaces on SiGe(001), and has no native oxide, interlayer, hydrogen or fixed charge. The insulator has just enough extra anions to take the electrons of the faces' cut bonds. The channel is an unstrained, ordered cell of eight atoms, and not a random alloy. The insulator was melted and quenched between the faces by the learned potential PET-MAD, with every mass set to 25 u, under restraints that keep the channel whole, its back bonds free of anions, the anions apart and the film unpolarised. Then r²SCAN relaxed it for up to about eight steps at one k-point, with the channel's inner planes held, and lined up the two sides by the potentials at their atoms. The insulator's edges are medians over 6 cells of the glass alone, which PET-MAD quenched and r²SCAN relaxed. They are from PBE0 with 1/ε∞ of exact exchange, in one snapshot of PET-MAD's zero-point and 300 K vibrations. The channel's edges are HSE06's at r²SCAN's lattice, with the valence edge raised as spin–orbit coupling raises r²SCAN's. The code is our DFT code, but for the channel's lattice and spin–orbit shift and the glass's ε∞, which are VASP's.", "check_against_measurements": {"summary": "This method failed its check, against internal photoemission from one group on 12 channels and photoemission from seven groups on silicon. Between channels, a change in the insulator's conduction edge over the channel's valence edge was 0.68 eV off (root mean square), where 0.5 was allowed and predicting no change gives 0.70. A change of insulator was 0.69 eV off for electrons, against 0.64, and 0.87 for holes, against 0.92. Without silica, both were about twice as far off as predicting no change. Against internal photoemission, the conduction edges of insulators other than silica lay 0.5 eV too low on silicon, on average, and 0.5 eV too high on germanium. Barriers for holes were 0.7 eV too high on average, and Al₂O₃'s and HfO₂'s on silicon 0.9 to 2.3 eV too high. Nine of the alloy channels weren't compared, SiGe among them. The channel's gap, which the barrier for electrons subtracts, is unchecked, as are the density, the permittivity and the bonds.", "properties": {}}, "caveats": ["The potential feels no long-range field, and it sets where the ions near the interface end up, and so the interface's dipole. Melting eight pairs again in r²SCAN moved their mean barriers by up to 0.7 eV, and the standard errors leave that out.", "A stack has a gap if r²SCAN gives it over 0.3 eV at its one k-point. The others are averaged in, and the mean is unsound if they are the majority.", "By our own rule, a cell is partly crystallised if its cations' strongest Bragg peak is over half a perfect crystal's. Glassy ones have 0.15 to 0.4 of it, and some lie between.", "The hybrid's gaps of these glasses can miss those of real films by about 2 eV either way. Silica's is 9.9 eV against a measured 8.9 (Afanas'ev and Stesmans, 2000)."], "this_stack": {"electron_barrier_ev": 1.749, "hole_barrier_ev": 1.698, "r2scan_gap_at_one_k_point_ev": 0.497}, "mean_of_all_stacks": {"electron_barrier_ev": 1.751, "hole_barrier_ev": 1.691, "percent_with_a_gap": 80.0}, "partly_crystallised": false, "strongest_bragg_peak_of_the_cations": 0.372, "mean_atom_of_the_channel_faces": {"bonds_to_insulator_anions": 1.938, "bonds_to_insulator_cations": 0.062, "bonds_along_the_face": 0.0, "share_with_under_four_bonds": 0.0}, "largest_force_left_ev_angstrom": 0.153, "quench_ps": 13.8, "structure_from_learned_potential": {"lattice_angstrom": [[11.106, 0.0, 0.0], [0.0, 11.106, 0.0], [0.0, 0.0, 33.134]], "sites_fractional": [["Si", 0.9799, 0.9717, 0.4274], ["Ge", 0.2769, 0.259, 0.4131], ["Si", 0.0383, 0.5162, 0.4261], ["Ge", 0.2276, 0.7364, 0.4197], ["Si", 0.5314, 0.0087, 0.4105], ["Ge", 0.7336, 0.2373, 0.4091], ["Si", 0.4617, 0.4704, 0.4329], ["Ge", 0.7496, 0.7456, 0.4203], ["Si", 0.1287, 0.3796, 0.377], ["Ge", 0.3889, 0.1205, 0.3719], ["Si", 0.1154, 0.8766, 0.3789], ["Ge", 0.3826, 0.6204, 0.3825], ["Si", 0.6043, 0.3856, 0.3792], ["Ge", 0.8945, 0.1203, 0.3788], ["Si", 0.6322, 0.8628, 0.3728], ["Ge", 0.885, 0.6154, 0.3808], ["Si", 0.0079, 0.2528, 0.3361], ["Ge", 0.2438, 0.9988, 0.336], ["Si", 0.0003, 0.7474, 0.3365], ["Ge", 0.2524, 0.5054, 0.3361], ["Si", 0.5061, 0.2545, 0.3334], ["Ge", 0.7545, 0.0025, 0.3353], ["Si", 0.4991, 0.7435, 0.3359], ["Ge", 0.7457, 0.5007, 0.3379], ["Si", 0.1223, 0.125, 0.2933], ["Ge", 0.3778, 0.375, 0.2933], ["Si", 0.1223, 0.625, 0.2933], ["Ge", 0.3778, 0.875, 0.2933], ["Si", 0.6223, 0.125, 0.2933], ["Ge", 0.8778, 0.375, 0.2933], ["Si", 0.6223, 0.625, 0.2933], ["Ge", 0.8778, 0.875, 0.2933], ["Si", 0.0027, 0.0, 0.2514], ["Ge", 0.2472, 0.25, 0.2514], ["Si", 0.0027, 0.5, 0.2514], ["Ge", 0.2472, 0.75, 0.2514], ["Si", 0.5027, 0.0, 0.2514], ["Ge", 0.7472, 0.25, 0.2514], ["Si", 0.5027, 0.5, 0.2514], ["Ge", 0.7472, 0.75, 0.2514], ["Si", 0.1223, 0.375, 0.2095], ["Ge", 0.3778, 0.125, 0.2095], ["Si", 0.1223, 0.875, 0.2095], ["Ge", 0.3778, 0.625, 0.2095], ["Si", 0.6223, 0.375, 0.2095], ["Ge", 0.8778, 0.125, 0.2095], ["Si", 0.6223, 0.875, 0.2095], ["Ge", 0.8778, 0.625, 0.2095], ["Si", 0.0027, 0.25, 0.1676], ["Ge", 0.2472, 0.0, 0.1676], ["Si", 0.0027, 0.75, 0.1676], ["Ge", 0.2472, 0.5, 0.1676], ["Si", 0.5027, 0.25, 0.1676], ["Ge", 0.7472, 0.0, 0.1676], ["Si", 0.5027, 0.75, 0.1676], ["Ge", 0.7472, 0.5, 0.1676], ["Si", 0.1223, 0.125, 0.1257], ["Ge", 0.3778, 0.375, 0.1257], ["Si", 0.1223, 0.625, 0.1257], ["Ge", 0.3778, 0.875, 0.1257], ["Si", 0.6223, 0.125, 0.1257], ["Ge", 0.8778, 0.375, 0.1257], ["Si", 0.6223, 0.625, 0.1257], ["Ge", 0.8778, 0.875, 0.1257], ["Si", 0.9949, 0.01, 0.0828], ["Ge", 0.2514, 0.248, 0.082], ["Si", 0.0038, 0.4991, 0.0825], ["Ge", 0.2518, 0.7503, 0.0843], ["Si", 0.5001, 0.0025, 0.0818], ["Ge", 0.7523, 0.2498, 0.082], ["Si", 0.5049, 0.4982, 0.0823], ["Ge", 0.7478, 0.7524, 0.0832], ["Si", 0.126, 0.3727, 0.0402], ["Ge", 0.3834, 0.1311, 0.036], ["Si", 0.1263, 0.8865, 0.047], ["Ge", 0.3829, 0.6283, 0.0412], ["Si", 0.6341, 0.379, 0.0399], ["Ge", 0.8846, 0.1403, 0.0346], ["Si", 0.6232, 0.8788, 0.0407], ["Ge", 0.8902, 0.6391, 0.0419], ["Si", 0.0406, 0.2448, 0.9901], ["Ge", 0.2157, 0.0161, 0.9973], ["Si", 0.0319, 0.7578, 0.0029], ["Ge", 0.2263, 0.5298, 0.0008], ["Si", 0.5326, 0.2437, 0.9948], ["Ge", 0.7272, 0.0246, 0.9965], ["Si", 0.5275, 0.7323, 0.9987], ["Ge", 0.7467, 0.5342, 0.9995], ["N", 0.1269, 0.6272, 0.4446], ["O", 0.775, 0.6473, 0.6314], ["Y", 0.2046, 0.1444, 0.6559], ["Y", 0.2885, 0.5282, 0.7544], ["Y", 0.4561, 0.6549, 0.8433], ["O", 0.6546, 0.4245, 0.8086], ["O", 0.758, 0.4851, 0.5452], ["O", 0.2405, 0.1822, 0.5297], ["Y", 0.4457, 0.0019, 0.9423], ["O", 0.987, 0.7696, 0.6757], ["O", 0.257, 0.9257, 0.9525], ["O", 0.9816, 0.5297, 0.6997], ["Y", 0.6908, 0.1184, 0.9038], ["O", 0.4281, 0.1424, 0.8986], ["Y", 0.4862, 0.9998, 0.657], ["O", 0.635, 0.1094, 0.4223], ["O", 0.9808, 0.8266, 0.9625], ["O", 0.6085, 0.8724, 0.6936], ["Y", 0.6903, 0.8879, 0.5773], ["O", 0.3755, 0.1535, 0.6916], ["O", 0.795, 0.489, 0.9495], ["O", 0.0768, 0.2859, 0.674], ["O", 0.1615, 0.3392, 0.8638], ["O", 0.3364, 0.5682, 0.648], ["O", 0.2798, 0.6099, 0.8127], ["Y", 0.5349, 0.3154, 0.8459], ["N", 0.141, 0.687, 0.8875], ["Y", 0.9938, 0.0066, 0.9254], ["O", 0.475, 0.3339, 0.9614], ["O", 0.1814, 0.102, 0.773], ["O", 0.791, 0.3846, 0.7364], ["Y", 0.489, 0.6951, 0.6678], ["O", 0.9299, 0.5188, 0.8771], ["O", 0.4714, 0.7963, 0.957], ["O", 0.2159, 0.9218, 0.5371], ["O", 0.9463, 0.6239, 0.8024], ["O", 0.3733, 0.6782, 0.5506], ["O", 0.4, 0.2007, 0.8197], ["Y", 0.8785, 0.6129, 0.5769], ["Y", 0.5648, 0.5943, 0.5317], ["O", 0.7531, 0.9725, 0.5193], ["Y", 0.9749, 0.6995, 0.7424], ["N", 0.1157, 0.1223, 0.9707], ["O", 0.2766, 0.3157, 0.6136], ["La", 0.4378, 0.3591, 0.6685], ["O", 0.8477, 0.8865, 0.7376], ["Y", 0.0792, 0.0817, 0.5403], ["O", 0.65, 0.1422, 0.8342], ["Y", 0.3174, 0.0148, 0.4877], ["O", 0.2978, 0.5169, 0.9515], ["Y", 0.0135, 0.008, 0.7431], ["Y", 0.8823, 0.3464, 0.9044], ["O", 0.7228, 0.7282, 0.5409], ["Y", 0.6792, 0.7921, 0.922], ["O", 0.8325, 0.3722, 0.6247], ["Y", 0.7948, 0.4993, 0.6765], ["O", 0.0666, 0.1023, 0.6048], ["O", 0.0505, 0.5196, 0.6055], ["Y", 0.6398, 0.1104, 0.4957], ["Y", 0.4714, 0.0242, 0.8398], ["O", 0.4724, 0.0807, 0.5272], ["O", 0.6178, 0.6782, 0.8024], ["Y", 0.0397, 0.9097, 0.6324], ["O", 0.453, 0.6701, 0.7353], ["Y", 0.0943, 0.514, 0.8355], ["Y", 0.7856, 0.6131, 0.8417], ["Y", 0.0003, 0.3534, 0.7302], ["O", 0.8698, 0.8713, 0.4297], ["La", 0.2914, 0.3258, 0.9155], ["O", 0.4968, 0.4438, 0.5708], ["O", 0.4385, 0.4553, 0.8799], ["Y", 0.7905, 0.8039, 0.6724], ["Y", 0.6678, 0.34, 0.5893], ["O", 0.4558, 0.9827, 0.7714], ["Y", 0.3331, 0.8475, 0.5893], ["O", 0.8793, 0.1484, 0.9075], ["O", 0.1839, 0.6633, 0.7224], ["N", 0.5285, 0.8483, 0.6121], ["O", 0.8385, 0.752, 0.8873], ["O", 0.0193, 0.3379, 0.9534], ["Y", 0.8503, 0.3516, 0.5075], ["O", 0.5409, 0.2145, 0.6227], ["O", 0.7182, 0.2327, 0.5404], ["Y", 0.6143, 0.5246, 0.7506], ["O", 0.2055, 0.5019, 0.5279], ["O", 0.1336, 0.4122, 0.7749], ["Y", 0.7835, 0.2674, 0.7945], ["O", 0.377, 0.8387, 0.8508], ["O", 0.0104, 0.2775, 0.5372], ["N", 0.6334, 0.6405, 0.9776], ["O", 0.485, 0.974, 0.4545], ["O", 0.995, 0.4257, 0.4625], ["O", 0.8447, 0.9049, 0.6174], ["Y", 0.357, 0.1714, 0.7585], ["La", 0.1643, 0.8382, 0.8395], ["Y", 0.1808, 0.7006, 0.5127], ["O", 0.6757, 0.3242, 0.8971], ["O", 0.4224, 0.3813, 0.7409], ["N", 0.6062, 0.1227, 0.9726], ["O", 0.6122, 0.6362, 0.8861], ["La", 0.2923, 0.844, 0.7364], ["O", 0.5806, 0.9471, 0.895], ["Y", 0.0193, 0.3259, 0.6106], ["O", 0.0075, 0.9925, 0.4751], ["Y", 0.0826, 0.1941, 0.8259], ["Y", 0.2673, 0.7193, 0.9374], ["O", 0.5884, 0.4994, 0.68], ["Y", 0.1254, 0.6267, 0.6583], ["Y", 0.3082, 0.5058, 0.5838], ["O", 0.2687, 0.8181, 0.4641], ["O", 0.7548, 0.2621, 0.4607], ["O", 0.0964, 0.8479, 0.7706], ["O", 0.9868, 0.7229, 0.5312], ["Y", 0.1739, 0.3419, 0.4951], ["O", 0.5306, 0.5354, 0.4697], ["O", 0.2104, 0.1648, 0.4508], ["Y", 0.9755, 0.6502, 0.9225], ["O", 0.333, 0.0413, 0.6134], ["O", 0.9433, 0.1802, 0.7662], ["O", 0.1141, 0.9972, 0.6873], ["La", 0.6439, 0.8463, 0.759], ["O", 0.7487, 0.6585, 0.7229], ["Y", 0.5851, 0.4794, 0.9281], ["Y", 0.8543, 0.8228, 0.4974], ["O", 0.7758, 0.9614, 0.9485], ["O", 0.0812, 0.0207, 0.865], ["N", 0.1241, 0.6515, 0.9818], ["O", 0.9189, 0.305, 0.8369], ["N", 0.3544, 0.3697, 0.4454], ["O", 0.164, 0.7715, 0.6125], ["Y", 0.3916, 0.187, 0.5755], ["O", 0.3582, 0.8508, 0.6742]]}, "structure_after_r2scan": {"lattice_angstrom": [[11.106, 0.0, 0.0], [0.0, 11.106, 0.0], [0.0, 0.0, 33.134]], "sites_fractional": [["Si", 0.9761, 0.9673, 0.4288], ["Ge", 0.277, 0.2563, 0.4152], ["Si", 0.0321, 0.5075, 0.4273], ["Ge", 0.2202, 0.7306, 0.4221], ["Si", 0.5246, 0.0058, 0.4119], ["Ge", 0.7281, 0.2315, 0.4113], ["Si", 0.4637, 0.4673, 0.4333], ["Ge", 0.7455, 0.7442, 0.4219], ["Si", 0.1263, 0.3747, 0.3778], ["Ge", 0.3843, 0.1175, 0.372], ["Si", 0.1131, 0.8734, 0.3795], ["Ge", 0.3801, 0.6193, 0.3831], ["Si", 0.6058, 0.3817, 0.3795], ["Ge", 0.8899, 0.1177, 0.3799], ["Si", 0.629, 0.8614, 0.3738], ["Ge", 0.8808, 0.614, 0.3814], ["Si", 0.0051, 0.2498, 0.3365], ["Ge", 0.2408, 0.9952, 0.3359], ["Si", 0.9981, 0.7442, 0.3373], ["Ge", 0.2498, 0.5025, 0.3372], ["Si", 0.503, 0.2524, 0.3343], ["Ge", 0.7511, 0.9995, 0.336], ["Si", 0.4977, 0.7429, 0.336], ["Ge", 0.745, 0.4984, 0.3376], ["Si", 0.1223, 0.125, 0.2933], ["Ge", 0.3778, 0.375, 0.2933], ["Si", 0.1223, 0.625, 0.2933], ["Ge", 0.3778, 0.875, 0.2933], ["Si", 0.6223, 0.125, 0.2933], ["Ge", 0.8778, 0.375, 0.2933], ["Si", 0.6223, 0.625, 0.2933], ["Ge", 0.8778, 0.875, 0.2933], ["Si", 0.0027, 0.0, 0.2514], ["Ge", 0.2472, 0.25, 0.2514], ["Si", 0.0027, 0.5, 0.2514], ["Ge", 0.2472, 0.75, 0.2514], ["Si", 0.5027, 0.0, 0.2514], ["Ge", 0.7472, 0.25, 0.2514], ["Si", 0.5027, 0.5, 0.2514], ["Ge", 0.7472, 0.75, 0.2514], ["Si", 0.1223, 0.375, 0.2095], ["Ge", 0.3778, 0.125, 0.2095], ["Si", 0.1223, 0.875, 0.2095], ["Ge", 0.3778, 0.625, 0.2095], ["Si", 0.6223, 0.375, 0.2095], ["Ge", 0.8778, 0.125, 0.2095], ["Si", 0.6223, 0.875, 0.2095], ["Ge", 0.8778, 0.625, 0.2095], ["Si", 0.0027, 0.25, 0.1676], ["Ge", 0.2472, 0.0, 0.1676], ["Si", 0.0027, 0.75, 0.1676], ["Ge", 0.2472, 0.5, 0.1676], ["Si", 0.5027, 0.25, 0.1676], ["Ge", 0.7472, 0.0, 0.1676], ["Si", 0.5027, 0.75, 0.1676], ["Ge", 0.7472, 0.5, 0.1676], ["Si", 0.1223, 0.125, 0.1257], ["Ge", 0.3778, 0.375, 0.1257], ["Si", 0.1223, 0.625, 0.1257], ["Ge", 0.3778, 0.875, 0.1257], ["Si", 0.6223, 0.125, 0.1257], ["Ge", 0.8778, 0.375, 0.1257], ["Si", 0.6223, 0.625, 0.1257], ["Ge", 0.8778, 0.875, 0.1257], ["Si", 0.9916, 0.0114, 0.0835], ["Ge", 0.2487, 0.2496, 0.0829], ["Si", 0.0019, 0.5004, 0.0828], ["Ge", 0.2489, 0.7522, 0.0853], ["Si", 0.4975, 0.0021, 0.0828], ["Ge", 0.7498, 0.2507, 0.0826], ["Si", 0.5026, 0.4985, 0.0831], ["Ge", 0.7465, 0.7519, 0.0839], ["Si", 0.1235, 0.3734, 0.0409], ["Ge", 0.3771, 0.1281, 0.0378], ["Si", 0.1195, 0.8842, 0.0481], ["Ge", 0.3777, 0.6284, 0.0428], ["Si", 0.6268, 0.3758, 0.0406], ["Ge", 0.8773, 0.1371, 0.0346], ["Si", 0.6179, 0.8752, 0.0424], ["Ge", 0.8841, 0.6361, 0.0416], ["Si", 0.0337, 0.2446, 0.9927], ["Ge", 0.2084, 0.0147, 0.9994], ["Si", 0.0271, 0.7546, 0.0039], ["Ge", 0.2246, 0.5306, 0.0018], ["Si", 0.5224, 0.2381, 0.9973], ["Ge", 0.7172, 0.0179, 0.9979], ["Si", 0.5191, 0.7309, 0.0009], ["Ge", 0.7366, 0.5301, 0.0006], ["N", 0.1214, 0.6184, 0.4452], ["O", 0.7535, 0.6265, 0.6341], ["Y", 0.1863, 0.1291, 0.6568], ["Y", 0.2693, 0.4975, 0.7566], ["Y", 0.4421, 0.6373, 0.8447], ["O", 0.6329, 0.4066, 0.8105], ["O", 0.7508, 0.4803, 0.5481], ["O", 0.2316, 0.1669, 0.5316], ["Y", 0.4347, 0.9996, 0.9435], ["O", 0.9707, 0.7523, 0.6761], ["O", 0.2479, 0.9248, 0.9546], ["O", 0.9643, 0.513, 0.7023], ["Y", 0.6792, 0.1125, 0.9062], ["O", 0.4193, 0.1404, 0.8997], ["Y", 0.4646, 0.9715, 0.6625], ["O", 0.6282, 0.1057, 0.4242], ["O", 0.9735, 0.8231, 0.964], ["O", 0.5969, 0.8555, 0.697], ["Y", 0.6674, 0.8853, 0.5775], ["O", 0.3583, 0.13, 0.6929], ["O", 0.7829, 0.4854, 0.9506], ["O", 0.0645, 0.2757, 0.6754], ["O", 0.1426, 0.3363, 0.8673], ["O", 0.3216, 0.5505, 0.6489], ["O", 0.2678, 0.5932, 0.8127], ["Y", 0.5147, 0.299, 0.8495], ["N", 0.1245, 0.6855, 0.8886], ["Y", 0.9861, 0.0046, 0.9287], ["O", 0.4592, 0.325, 0.9641], ["O", 0.1641, 0.0867, 0.7764], ["O", 0.7748, 0.3695, 0.7391], ["Y", 0.4745, 0.67, 0.6691], ["O", 0.9195, 0.5108, 0.8792], ["O", 0.4609, 0.7953, 0.96], ["O", 0.2036, 0.9101, 0.5392], ["O", 0.9283, 0.6082, 0.8036], ["O", 0.3585, 0.6668, 0.551], ["O", 0.3869, 0.1821, 0.8203], ["Y", 0.8636, 0.6143, 0.5795], ["Y", 0.5548, 0.5917, 0.5331], ["O", 0.7461, 0.9687, 0.5209], ["Y", 0.96, 0.684, 0.7437], ["N", 0.1102, 0.123, 0.9734], ["O", 0.2666, 0.3001, 0.6142], ["La", 0.4212, 0.3388, 0.6699], ["O", 0.8395, 0.8694, 0.7404], ["Y", 0.0672, 0.0693, 0.5413], ["O", 0.6363, 0.13, 0.8372], ["Y", 0.3078, 0.0035, 0.4898], ["O", 0.2974, 0.5195, 0.9525], ["Y", 0.0032, 0.9934, 0.7457], ["Y", 0.8702, 0.3405, 0.9075], ["O", 0.7082, 0.7255, 0.5423], ["Y", 0.6634, 0.7845, 0.9234], ["O", 0.8156, 0.3463, 0.6289], ["Y", 0.7797, 0.4802, 0.6781], ["O", 0.0496, 0.0885, 0.6057], ["O", 0.022, 0.5086, 0.6086], ["Y", 0.6298, 0.1039, 0.4978], ["Y", 0.4609, 0.0105, 0.8418], ["O", 0.4682, 0.0543, 0.5323], ["O", 0.607, 0.6636, 0.8044], ["Y", 0.0223, 0.894, 0.6326], ["O", 0.4371, 0.6372, 0.7379], ["Y", 0.0799, 0.5099, 0.8377], ["Y", 0.7708, 0.6002, 0.8443], ["Y", 0.9817, 0.3369, 0.7319], ["O", 0.8677, 0.867, 0.4322], ["La", 0.2715, 0.3242, 0.9192], ["O", 0.4912, 0.4456, 0.5727], ["O", 0.4223, 0.4457, 0.8816], ["Y", 0.7731, 0.7849, 0.6725], ["Y", 0.6545, 0.3348, 0.5909], ["O", 0.4438, 0.9603, 0.7751], ["Y", 0.3191, 0.8322, 0.5899], ["O", 0.8662, 0.1445, 0.9151], ["O", 0.1668, 0.636, 0.7251], ["N", 0.514, 0.8281, 0.6154], ["O", 0.8215, 0.7406, 0.8886], ["O", 0.0126, 0.3361, 0.9554], ["Y", 0.8404, 0.3468, 0.5097], ["O", 0.5259, 0.2112, 0.6229], ["O", 0.705, 0.2287, 0.5416], ["Y", 0.605, 0.51, 0.7527], ["O", 0.192, 0.4887, 0.5301], ["O", 0.1117, 0.388, 0.7795], ["Y", 0.7652, 0.2527, 0.7975], ["O", 0.3613, 0.8219, 0.8562], ["O", 0.0001, 0.2662, 0.5383], ["N", 0.6214, 0.6356, 0.9799], ["O", 0.4753, 0.9709, 0.4556], ["O", 0.9882, 0.4191, 0.4642], ["O", 0.8287, 0.8757, 0.6152], ["Y", 0.3408, 0.1479, 0.7597], ["La", 0.149, 0.8393, 0.8418], ["Y", 0.1701, 0.6888, 0.5148], ["O", 0.661, 0.3166, 0.8999], ["O", 0.3931, 0.3486, 0.7415], ["N", 0.5963, 0.1176, 0.9751], ["O", 0.5948, 0.6265, 0.8885], ["La", 0.2895, 0.8033, 0.7438], ["O", 0.5672, 0.9408, 0.897], ["Y", 0.001, 0.3134, 0.6122], ["O", 0.0076, 0.9912, 0.4759], ["Y", 0.0676, 0.1943, 0.8262], ["Y", 0.2587, 0.7191, 0.9366], ["O", 0.574, 0.4792, 0.6829], ["Y", 0.1099, 0.6106, 0.6599], ["Y", 0.3022, 0.4912, 0.5844], ["O", 0.2605, 0.8092, 0.4668], ["O", 0.7481, 0.2558, 0.463], ["O", 0.086, 0.8302, 0.7728], ["O", 0.9757, 0.7174, 0.5328], ["Y", 0.1602, 0.3283, 0.4975], ["O", 0.5295, 0.5315, 0.4708], ["O", 0.2118, 0.1632, 0.4531], ["Y", 0.9609, 0.6458, 0.9241], ["O", 0.3169, 0.0207, 0.6168], ["O", 0.9268, 0.1661, 0.7689], ["O", 0.0839, 0.9899, 0.687], ["La", 0.6412, 0.8313, 0.7617], ["O", 0.7358, 0.6433, 0.7246], ["Y", 0.5678, 0.4716, 0.9307], ["Y", 0.843, 0.817, 0.4993], ["O", 0.7621, 0.9505, 0.9506], ["O", 0.066, 0.019, 0.8678], ["N", 0.1206, 0.6498, 0.9831], ["O", 0.8976, 0.29, 0.8408], ["N", 0.3573, 0.3667, 0.4456], ["O", 0.1515, 0.7569, 0.6146], ["Y", 0.3794, 0.1642, 0.5786], ["O", 0.3452, 0.8251, 0.6808]]}, "definitions": "The barrier for holes is the channel's valence edge less the insulator's, and that for electrons is the insulator's conduction edge less the channel's. By our own rule, the glass's valence edge passes over one filled level for every 20 anions, which in oxides usually puts it 0.2 to 0.7 eV under the highest, and with nitrogen can put it further. Its conduction edge passes over up to as many empty levels that are spread over fewer than ten atoms.", "run_times": ["r²SCAN and HSE06 on the channel's crystal in our DFT code (8 atoms): 40 s on 16 vCPUs (AMD EPYC).", "melt, quench and vibrations of the glass with PET-MAD, 6 runs (97 atoms): 1,808 to 3,232 s each on 4 vCPUs (AMD EPYC).", "r²SCAN relaxation of the glass in our DFT code, 6 runs (97 atoms): 162 to 322 s each on 16 vCPUs (AMD EPYC, Intel Xeon).", "levels of the glass in our DFT code, once with HSE06 and twice with dielectric-dependent PBE0, 6 runs (97 atoms): 227 to 491 s each on 16 vCPUs (AMD EPYC, Intel Xeon).", "melt and quench of the insulator on the channel with PET-MAD, 10 runs (220 atoms): 570 to 2,339 s each on 16 vCPUs (AMD EPYC, Intel Xeon).", "r²SCAN relaxation of the stack in our DFT code, 10 runs (220 atoms): 205 to 531 s each on 16 vCPUs (AMD EPYC, Intel Xeon)."]}